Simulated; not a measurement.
{"formula": "AlN", "space_group": "P6_3mc", "property": "the optical frequencies, with the atoms that move in each", "method": {"name": "lattice dynamics at Γ, starting from the crystal as relaxed in OFR2", "program": "VASP 6.6.1", "run_in": "OFR2", "as_run": ["VASP calculated the vibrations at Γ from displacements in OFR2, for the relaxed crystal."], "in_general": "The harmonic frequencies at the zone centre of the primitive cell are calculated in the ground state's own method and magnetic order, for a metal or an insulator. They leave out the longitudinal shift, anharmonicity and the rest of the zone, so they can't show that a crystal is stable. Against 15 or more crystals' measurements, r²SCAN's and HSE06's highest frequency was typically 2 or 3% off, more if soft. Our DFT code gives the force constants, or VASP the forces on displaced atoms, from which our own scripts take them. The scripts impose the crystal's symmetry and the acoustic sum rule, and find the modes."}, "notes": ["VASP calculated the vibrations at Γ from displacements in OFR2, for the relaxed crystal."], "values": {"lowest_optical_vibration_at_Γ_in_cm⁻¹": 236, "highest_vibration_at_Γ_without_the_longitudinal_shift_in_cm⁻¹": 716}, "structure": {"cell": {"a": 3.112, "c": 4.994}, "sites": [["Al", "2b", "1/3", "2/3", 0], ["N", "2b", "1/3", "2/3", 0.3812]], "relaxed_in": "OFR2", "starting_structure": "a measured one from the Crystallography Open Database"}, "notes_on_the_results": {"notes": ["Optical vibrations at Γ in cm⁻¹, each with the element that has the largest share of its kinetic energy: 236 (×2, 71% Al), 546 (100% Al), 620 (66% N), 656 (×2, 71% N), 669 (×2, 66% N), 716 (100% N). In a polar crystal these are the transverse frequencies.", "Each element's frequency in cm⁻¹, if one of its atoms moved in every primitive cell, all in step, with the other atoms held, as a root mean square over sites and directions: Al 422 and N 577. That leaves out the forces between an atom and its own copies, the nearest 3.1 Å away, so an atom that moved alone could be far faster. The root mean square of all the frequencies at Γ, with the three acoustic ones as zero, is 505 cm⁻¹."]}, "run_times": {"this_calculation": ["VASP, OFR2 forces in one displaced cell for Γ phonons, 4 runs (4 atoms, 320 k-points): 28 to 31 s each on 16 vCPUs (AMD EPYC), summing to 2.0 min."]}}